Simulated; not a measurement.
{"formula": "Li2ScIO6", "space_group": "R3", "property": "point defect", "of": {"defect": "F on O's site", "site": ["O", "9b", 0.0502, 0.6836, 0.2892]}, "method": {"name": "r²SCAN supercell at one k-point, searched from several starting structures in PBEsol, corrected for its size, and set against HSE06's band edges", "program": "VASP 6.6.1, with our DFT code for the band edges and the permittivity, and pydefect 0.10.1 for the correction"}, "notes": ["Charges from +1 to −1 were calculated, in a supercell of 80 atoms whose images lie 10.2 Å apart. There, at one mean-value k-point, away from Γ, VASP relaxed twelve defect structures with PBEsol, and then, with r²SCAN, the best at each charge that the defect held. A relaxation stops, often at its first step in the second functional, once it is predicted to gain under 4 meV more in the first or 8 meV in the second, and that gain is counted. One that runs out of steps may have up to 50 meV left. The size correction (after Kumagai and Oba) uses a static permittivity of 13.2 to 19.9 by axis. Of two sites it is on the one that is lowest at a charge of +1, by 0.07 eV in PBEsol. Its other charges were started only there, and on another site its levels may differ.", "Only the nearest neighbours are listed, so longer bonds may be left out.", "The remaining notes are on the crystal's structure and ground state.", "The gap in r²SCAN is typically 20 to 30% too narrow, by our tests."], "caution": "Some of these results are doubtful; see the notes after them.", "values": {"stable_charges": null, "transition_levels": null, "formation_energy_with_fermi_level_at_valence_band_top_eV": null, "formation_energy_with_fermi_level_in_mid_gap_eV": null}, "structure": {"cell": {"a": 5.124, "c": 13.735}, "sites": [["Li", "3a", 0, 0, 0], ["Li", "3a", 0, 0, 0.4889], ["Sc", "3a", 0, 0, 0.2123], ["I", "3a", 0, 0, 0.706], ["O", "9b", 0.0116, 0.3794, 0.4465], ["O", "9b", 0.0502, 0.6836, 0.2892]], "relaxed_in": "r²SCAN", "starting_structure": "a calculated one from the Alexandria database"}, "ground_state": {"method": "r²SCAN", "program": "our DFT code", "energy_above_hull_meV_per_atom": 0, "magnetic_order": "none"}, "notes_on_the_results": {"notes": ["The band edges are HSE06's, by our DFT code, 4.7 eV apart. Aligned by the mean electrostatic potential, HSE06's valence-band top lies 0.84 eV below r²SCAN's, and its conduction-band bottom 0.44 eV above r²SCAN's, whose gap is 3.39 eV with the supercell's settings. These values leave out spin–orbit coupling, which hardly changes the ground state's gap. Unless it is said below, a deep level stays put while those edges move, so its depth changes by that edge's shift.", "The defect's levels aren't settled, since at a charge of −1 a run didn't finish or didn't settle.", "The study goes on without counting those runs of the defect, so none of the numbers below is settled. As the Fermi level rises through the gap, the defect's charge goes from +1 to 0, then −1. (+1/0) lies 3.04 eV above the valence-band top and 1.62 eV below the conduction-band bottom. (0/−1) lies 3.05 eV above the valence-band top and 1.62 eV below the conduction-band bottom. A missing state could only deepen the donor level.", "At a charge of +1, it has 1 Li at 2.00 Å, 1 I at 2.11 Å and 1 Sc at 2.14 Å, where O had 1 I at 1.88 Å, 1 Li at 1.98 Å and 1 Sc at 2.06 Å. At a charge of 0, with one unpaired electron and 83% of the atoms' spin on one I and four O, it has 1 Li at 1.92 Å, 1 Sc at 2.02 Å and 1 I at 2.38 Å, where O had 1 I at 1.88 Å, 1 Li at 1.98 Å and 1 Sc at 2.06 Å, and lies 0.4 Å off the site. At a charge of −1, it has 1 Li at 1.89 Å and 1 Sc at 1.98 Å, where O had 1 I at 1.88 Å, 1 Li at 1.98 Å and 1 Sc at 2.06 Å (of which 1 I is now 2.50 Å away), and lies 0.6 Å off the site.", "Formation energy, not settled: 1.05 eV with the Fermi level in mid-gap (−1.28 eV at the valence-band top and 0.14 eV at the conduction-band bottom), with chemical potentials, counted from the elements at 0 K, of −2.72 eV for F and −0.18 eV for O, in equilibrium with I₂ gas at 1000 K and 1 bar, solid Sc₂O₃ from the Materials Project, solid Li₅IO₆ (structure by analogy) and solid LiF from the Materials Project. By these energies the crystal can't form from I₂ and O₂ at 1000 K and 1 bar (−1.06 eV for I and −1.10 eV for O), so the growth that needs the least of those gases is taken, whether or not it is the best. Where the energy is below zero, the defect would form until it had moved the Fermi level.", "At a charge of 0 the defect can capture a hole from the valence-band top, which frees 3.04 eV. Its luminescence isn't settled, since its levels aren't, so these numbers are only for information. The atoms then move, by 1.8 amu^½ Å in mass-weighted distance, and give 1.41 eV to phonons, so the emission peaks at 1.63 eV. Of that relaxation, 0.37 eV is the correction for the cell's size, mostly for the ions' polarisation beyond it. The motion and its forces are only those within the cell. By the forces that set off that motion, the phonons' mean energy is 69 meV, and so the Huang–Rhys factor is 20. That makes the band 0.74 eV wide at half its height in the cold, and 0.79 eV at 300 K. The two states' parabolas cross 0.47 eV up, which is the classical barrier to capture without light. Any error in HSE06's gap passes into these energies.", "At a charge of −1 at least one starting structure didn't settle, or rearranged the whole cell, and is left out."], "on_the_method": {"known_error": "Twenty donors' levels were 0.15 eV from measured ones on average, but the seven deeper than 0.1 eV were 0.4 off and the worst 1.4; formation energies were 0.5 eV off for Schottky and Frenkel pairs, nearly all in halides, and a like calculation of neutral oxygen vacancies was 0.8 eV off."}}, "run_times": {"this_property": ["Our DFT code, r²SCAN single point (10 atoms, 98 k-points): 10 s on 4 vCPUs (Intel Xeon).", "Our DFT code, HSE06 single point with band energies (10 atoms, 4×4×4 k-mesh, bands at 1 k-point): 15 s on 16 vCPUs (Intel Xeon).", "Our DFT code, r²SCAN single point with band energies (10 atoms, 6×6×6 k-mesh, bands at 4 k-points): 16 s on 4 vCPUs (Intel Xeon).", "Our DFT code, r²SCAN DFPT Γ-point phonons, permittivity and Born charges with their ground state (10 atoms, 98 k-points, further k-points of its own for the field's response): 22 s on 16 vCPUs (Intel Xeon).", "pydefect, finite-size charge corrections, 12 runs: 2 s each on 4 vCPUs (AMD EPYC), summing to 24 s.", "Its runs, timed or not, include those on the perfect crystal, and any on an element, but not those behind its hull of competing phases."]}}